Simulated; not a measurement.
{"material": "amorphous SiO₂/largely crystalline HfO₂ with an oxide layer of 50% Ca and 50% U", "family": "dipole layers between amorphous silica and largely crystalline hafnia", "design": {"dopant": "U", "codopant": "Ca", "share": 50}, "added_cations_1e14_per_cm2": {"Ca": 3.63, "U": 3.63}, "method": "Learned potentials made this structure. NEP89 quenched the two films, and PET-MAD relaxed them, and then, with every mass set to 25 u, melted the middle of the stack at 5000 K, held it at 3200 K for 4.5 ps, cooled it to 1400 K in 9 ps and then to 100 K, and relaxed it. r²SCAN at 500 eV (PAW, Γ point, dipole correction) then relaxed it for up to 12 steps, towards 0.12 eV/Å. Atoms tagged 0 stayed where the potentials put them, and those tagged 2 moved as one body. The undoped stacks' and crystalline oxides' values were calculated beforehand in the DFT code, with the same PAW files. A threshold shift is the vacuum step of a blank, which is the same stack with a layer of HfO₂, less this stack's.", "check_against_measurements": "This method missed its check: for six elements, differences between mean shifts were 0.32 V off, where 0.25 was allowed and predicting no change gives 0.44. That supports a large change's direction, and not its size. The other quantities are unchecked. No measured shift was compared for Ca. No measured shift was compared for U.", "limits": "There is no silicon channel, gate metal or fixed charge, and the layer was put at the interface by hand. The potentials have no explicit long-range electrostatics. PET-MAD's energies favour large dipoles more than r²SCAN's do, so it probably exaggerates differences between layers. The slab's free faces can set its gap. The melt's height is fixed by an assumed volume for each oxide, which the added thickness mostly repeats.", "note": "This is one small glass. Its step scatters from glass to glass by 0.6 to 1.2 V, depending on the layer, so only the mean of many is a prediction. A state's shares are as the DFT code divides it among the atoms, and another division would give other shares.", "zero_of_the_shifts": "The blank only adds HfO₂ to HfO₂, which should shift nothing, yet its vacuum step lies 0.26 ± 0.05 V from that of the stack with no layer, for an unknown cause. So the zero of these shifts is unsure by about that much, and those from the blank were mostly more negative than the measured ones.", "threshold_shift_of_all_cells_V": {"mean": -0.321, "standard_error": 0.074, "cells": 124, "mean_from_the_stack_with_no_layer": -0.041}, "r2SCAN": {"vacuum_step_hafnia_less_silica_eV": -1.795, "slab_gap_eV": 1.5, "highest_filled_state_shares": {"O": 0.95, "Si": 0.04, "Hf": 0.0, "U": 0.0, "Ca": 0.01}, "lowest_empty_state_shares": {"O": 0.09, "Si": 0.0, "Hf": 0.0, "U": 0.91, "Ca": 0.0}, "threshold_shift_V": 0.004, "largest_force_left_eV_per_angstrom": 0.067, "dopants": {"Ca": {"effective_coordination_number": 4.65, "oxygen_bond_angstrom": 2.322, "share_of_its_oxygens_on_Si": 0.47, "share_of_its_oxygens_on_Hf": 0.37}, "U": {"effective_coordination_number": 4.73, "oxygen_bond_angstrom": 2.031, "share_of_its_oxygens_on_Si": 0.1, "share_of_its_oxygens_on_Hf": 0.65}}, "Si_O_Si_bridges": 43, "oxygens_on_one_Si": 10, "O_O_bonds": 0}, "structure_from_the_learned_potentials": {"cell_angstrom": [10.5, 10.5, 30.0], "elements": "O O Si O Si O Si O O O O Si O Si O O Si O O O O O O Si O O O O Si O O O Si Si Si O O Si O O Si O Si O O Si Si O O Si O Si Si O Si Si O O O O O O O O O O O Si O O Si Si Hf O O Hf O Hf Hf O O O O O O Hf O Hf O O O O O Hf Hf O Hf Hf O O Hf Hf O O Hf Hf Hf O O Hf O Hf O O O O O O Hf Hf O O O Hf O Hf O O O O O O O O O O O O Hf O O O Hf Hf O U O O O O Ca O O U Ca Ca O O U O Ca U O O O O O O", "tags": "111000110001001010101111110011110111101001001100010100001011100110110101222222112212222211212222122111211211212111222212121211211121111121121121111111111111111111111111", "positions_angstrom": [[5.413, 1.789, 13.389], [3.08, 5.59, 10.18], [0.125, 5.732, 12.186], [10.055, 2.446, 9.26], [4.059, 4.326, 6.31], [10.076, 6.903, 8.102], [2.456, 6.864, 10.934], [7.188, 8.792, 18.527], [9.13, 8.247, 6.224], [6.52, 6.773, 8.065], [8.006, 0.011, 6.156], [4.586, 9.159, 11.045], [5.602, 4.932, 6.245], [1.937, 6.441, 6.002], [1.256, 7.458, 10.031], [5.473, 0.71, 6.893], [6.448, 5.432, 13.287], [7.048, 4.171, 8.297], [10.17, 4.994, 13.484], [9.766, 10.467, 8.009], [8.866, 0.326, 10.399], [5.487, 8.228, 10.042], [4.1, 0.061, 10.279], [3.144, 1.301, 9.825], [5.399, 4.645, 9.979], [9.758, 7.102, 11.957], [3.003, 5.303, 5.464], [2.064, 6.485, 7.628], [8.772, 0.094, 11.968], [8.29, 3.95, 10.503], [3.471, 2.911, 10.039], [7.204, 6.568, 12.376], [3.913, 1.186, 6.737], [8.251, 7.587, 11.696], [6.783, 3.758, 9.864], [5.26, 9.482, 12.412], [1.714, 6.322, 12.316], [9.46, 9.825, 6.518], [4.848, 5.685, 13.207], [7.665, 1.368, 8.35], [1.809, 9.397, 6.26], [8.042, 7.676, 10.089], [6.841, 5.403, 7.242], [6.835, 9.361, 8.269], [8.122, 9.128, 12.299], [9.841, 3.437, 10.587], [6.793, 7.977, 9.124], [0.389, 10.054, 5.735], [3.007, 0.001, 6.027], [3.958, 4.206, 17.308], [3.948, 2.685, 6.018], [3.867, 4.386, 9.44], [1.074, 7.456, 8.463], [0.328, 6.162, 5.698], [9.141, 1.09, 9.025], [9.542, 6.713, 6.576], [8.019, 7.072, 16.617], [3.537, 4.511, 7.791], [1.774, 1.231, 13.475], [7.796, 1.23, 12.643], [0.162, 4.821, 10.801], [3.166, 1.264, 8.182], [1.465, 8.93, 7.823], [10.353, 2.486, 11.813], [3.335, 8.122, 11.338], [2.218, 7.992, 5.498], [10.309, 0.053, 12.522], [6.528, 2.364, 12.401], [8.254, 5.712, 6.462], [1.774, 1.064, 10.726], [6.946, 0.243, 7.399], [0.926, 1.275, 12.124], [9.896, 8.885, 24.098], [2.892, 2.388, 22.529], [8.141, 4.792, 24.525], [8.145, 0.978, 23.01], [9.89, 2.39, 22.526], [4.643, 0.978, 23.013], [3.996, 1.59, 19.062], [4.734, 0.88, 20.878], [2.893, 7.636, 22.513], [1.144, 10.03, 24.53], [6.142, 9.19, 15.911], [8.147, 10.034, 24.531], [9.894, 5.109, 22.71], [6.395, 8.887, 24.102], [6.393, 10.363, 22.721], [1.146, 6.224, 22.993], [5.224, 0.038, 18.318], [4.046, 3.498, 20.215], [4.641, 10.034, 24.536], [10.201, 7.207, 19.204], [9.899, 7.636, 22.51], [2.895, 3.641, 24.111], [6.394, 3.645, 24.106], [8.142, 2.348, 24.482], [6.36, 0.031, 20.105], [9.892, 3.642, 24.108], [9.896, 10.363, 22.714], [5.16, 7.324, 17.534], [2.824, 8.22, 20.253], [7.726, 2.413, 17.919], [4.645, 2.346, 24.486], [8.055, 1.156, 20.859], [9.144, 5.476, 19.21], [1.144, 0.977, 23.008], [9.681, 8.565, 20.546], [7.715, 9.098, 20.843], [1.144, 7.588, 24.469], [0.943, 6.957, 17.409], [1.144, 4.786, 24.526], [6.444, 5.747, 16.801], [0.576, 1.167, 20.714], [1.463, 6.153, 15.623], [6.394, 5.11, 22.705], [8.147, 7.594, 24.464], [6.389, 2.389, 22.526], [2.896, 5.106, 22.712], [2.216, 4.378, 19.901], [8.145, 6.227, 22.991], [0.029, 8.416, 16.555], [4.646, 4.79, 24.527], [4.914, 8.734, 20.3], [2.894, 8.885, 24.101], [9.607, 2.129, 18.576], [6.52, 7.477, 20.245], [1.14, 2.343, 24.483], [5.106, 6.023, 20.786], [6.149, 2.193, 19.155], [6.866, 3.916, 12.82], [6.396, 7.639, 22.512], [3.521, 10.32, 15.969], [8.334, 6.551, 20.918], [2.065, 2.394, 19.017], [5.294, 4.553, 18.204], [3.616, 7.627, 15.067], [4.648, 7.593, 24.464], [1.122, 9.055, 20.728], [5.911, 4.277, 20.093], [2.894, 10.361, 22.717], [7.778, 0.735, 16.981], [2.807, 10.373, 19.066], [4.644, 6.225, 22.991], [9.505, 2.555, 20.551], [10.157, 5.348, 17.521], [8.186, 9.133, 16.836], [9.7, 9.828, 18.896], [6.946, 5.616, 14.811], [7.99, 3.816, 19.923], [0.152, 4.26, 20.167], [9.284, 5.283, 15.408], [2.729, 4.108, 14.12], [3.928, 2.612, 17.099], [0.838, 0.634, 18.743], [0.551, 10.01, 14.86], [6.456, 10.196, 13.94], [4.48, 5.05, 16.018], [2.57, 7.899, 18.24], [4.354, 8.972, 16.956], [8.745, 9.647, 15.07], [3.535, 1.97, 14.645], [3.1, 5.901, 14.403], [6.342, 2.42, 10.754], [2.069, 6.294, 20.486], [0.911, 0.611, 16.848], [7.685, 4.066, 16.872], [7.107, 5.97, 18.876], [2.656, 4.891, 18.027]]}, "structure_after_r2SCAN": {"cell_angstrom": [10.5, 10.5, 30.0], "elements": "O O Si O Si O Si O O O O Si O Si O O Si O O O O O O Si O O O O Si O O O Si Si Si O O Si O O Si O Si O O Si Si O O Si O Si Si O Si Si O O O O O O O O O O O Si O O Si Si Hf O O Hf O Hf Hf O O O O O O Hf O Hf O O O O O Hf Hf O Hf Hf O O Hf Hf O O Hf Hf Hf O O Hf O Hf O O O O O O Hf Hf O O O Hf O Hf O O O O O O O O O O O O Hf O O O Hf Hf O U O O O O Ca O O U Ca Ca O O U O Ca U O O O O O O", "tags": "111000110001001010101111110011110111101001001100010100001011100110110101222222112212222211212222122111211211212111222212121211211121111121121121111111111111111111111111", "positions_angstrom": [[5.492, 1.825, 13.381], [3.125, 5.618, 10.158], [0.178, 5.737, 12.107], [10.055, 2.446, 9.26], [4.059, 4.326, 6.31], [10.076, 6.903, 8.102], [2.499, 6.886, 10.907], [7.313, 8.9, 18.432], [9.13, 8.247, 6.224], [6.52, 6.773, 8.065], [8.006, 0.011, 6.156], [4.611, 9.17, 11.038], [5.602, 4.932, 6.245], [1.937, 6.441, 6.002], [1.293, 7.485, 10.025], [5.473, 0.71, 6.893], [6.57, 5.47, 13.221], [7.048, 4.171, 8.297], [10.202, 4.957, 13.367], [9.766, 10.467, 8.009], [8.875, 0.325, 10.396], [5.49, 8.213, 10.044], [4.121, 0.067, 10.274], [3.173, 1.312, 9.814], [5.422, 4.651, 9.992], [9.828, 7.123, 11.912], [3.003, 5.303, 5.464], [2.064, 6.485, 7.628], [8.827, 0.107, 11.962], [8.321, 3.994, 10.489], [3.508, 2.918, 10.038], [7.284, 6.564, 12.253], [3.913, 1.186, 6.737], [8.327, 7.62, 11.64], [6.81, 3.779, 9.863], [5.309, 9.5, 12.39], [1.759, 6.313, 12.274], [9.46, 9.825, 6.518], [4.967, 5.728, 13.121], [7.665, 1.368, 8.35], [1.809, 9.397, 6.26], [8.086, 7.736, 10.046], [6.841, 5.403, 7.242], [6.835, 9.361, 8.269], [8.191, 9.137, 12.298], [9.866, 3.466, 10.555], [6.793, 7.977, 9.124], [0.389, 10.054, 5.735], [3.007, 0.001, 6.027], [4.119, 4.323, 17.165], [3.948, 2.685, 6.018], [3.895, 4.395, 9.433], [1.074, 7.456, 8.463], [0.328, 6.162, 5.698], [9.141, 1.09, 9.025], [9.542, 6.713, 6.576], [8.226, 7.155, 16.567], [3.537, 4.511, 7.791], [1.831, 1.3, 13.423], [7.869, 1.256, 12.641], [0.212, 4.843, 10.713], [3.166, 1.264, 8.182], [1.465, 8.93, 7.823], [10.391, 2.53, 11.792], [3.361, 8.138, 11.372], [2.218, 7.992, 5.498], [10.374, 0.09, 12.484], [6.609, 2.392, 12.394], [8.254, 5.712, 6.462], [1.793, 1.084, 10.689], [6.946, 0.243, 7.399], [0.966, 1.326, 12.081], [10.071, 8.974, 23.917], [3.067, 2.477, 22.348], [8.316, 4.881, 24.343], [8.32, 1.067, 22.828], [10.065, 2.479, 22.345], [4.818, 1.067, 22.831], [4.185, 1.696, 18.898], [4.919, 0.972, 20.702], [3.068, 7.724, 22.332], [1.319, 10.119, 24.349], [6.344, 9.161, 15.845], [8.322, 10.123, 24.349], [10.069, 5.197, 22.529], [6.57, 8.976, 23.921], [6.568, 10.451, 22.539], [1.321, 6.312, 22.811], [5.409, 0.166, 18.154], [4.222, 3.6, 20.042], [4.816, 10.122, 24.354], [10.33, 7.318, 19.005], [10.074, 7.725, 22.329], [3.07, 3.73, 23.93], [6.568, 3.733, 23.925], [8.317, 2.437, 24.3], [6.564, 0.134, 19.94], [10.067, 3.731, 23.927], [10.07, 10.451, 22.533], [5.316, 7.386, 17.5], [2.989, 8.302, 20.122], [7.918, 2.516, 17.782], [4.82, 2.435, 24.305], [8.232, 1.265, 20.677], [9.301, 5.572, 19.03], [1.319, 1.066, 22.827], [9.832, 8.648, 20.386], [7.889, 9.19, 20.711], [1.319, 7.676, 24.287], [1.122, 7.045, 17.281], [1.319, 4.875, 24.345], [6.6, 5.862, 16.693], [0.762, 1.27, 20.559], [1.576, 6.266, 15.459], [6.569, 5.198, 22.523], [8.322, 7.682, 24.282], [6.564, 2.478, 22.344], [3.071, 5.195, 22.531], [2.384, 4.471, 19.758], [8.32, 6.316, 22.809], [0.196, 8.508, 16.429], [4.82, 4.879, 24.345], [5.052, 8.824, 20.124], [3.069, 8.973, 23.919], [9.814, 2.203, 18.416], [6.665, 7.575, 20.082], [1.315, 2.432, 24.302], [5.254, 6.111, 20.627], [6.323, 2.31, 18.983], [6.963, 3.933, 12.828], [6.571, 7.728, 22.33], [3.786, 10.394, 15.838], [8.515, 6.649, 20.742], [2.23, 2.486, 18.873], [5.457, 4.645, 18.054], [3.793, 7.728, 15.036], [4.823, 7.682, 24.282], [1.28, 9.184, 20.507], [6.087, 4.368, 19.942], [3.069, 10.45, 22.536], [7.926, 0.809, 16.886], [2.992, 10.47, 18.85], [4.82, 6.314, 22.81], [9.694, 2.668, 20.385], [10.383, 5.41, 17.392], [8.415, 9.22, 16.762], [9.831, 9.928, 18.737], [7.102, 5.741, 14.718], [8.173, 3.884, 19.734], [0.314, 4.369, 20.004], [9.453, 5.355, 15.31], [2.839, 4.215, 14.101], [4.075, 2.733, 16.946], [1.024, 0.713, 18.6], [0.717, 10.088, 14.75], [6.495, 10.247, 13.907], [4.634, 5.185, 15.885], [2.742, 7.988, 18.102], [4.554, 9.043, 16.883], [8.898, 9.769, 14.994], [3.603, 2.051, 14.583], [3.242, 6.017, 14.294], [6.401, 2.437, 10.757], [2.184, 6.391, 20.332], [1.079, 0.726, 16.702], [7.873, 4.19, 16.772], [7.254, 6.038, 18.761], [2.822, 5.009, 17.893]]}, "run_times": ["melt and quench of 2 cells with the learned potential PET-MAD, 64 runs (168 atoms): 3,967 to 7,503 s each on 4 vCPUs (AMD EPYC).", "r²SCAN relaxation, 128 runs (168 atoms): 435 to 2,648 s each on 16 vCPUs (AMD EPYC, Intel Xeon).", "HSE06 single point, 4 runs (168 atoms): 721 to 2,052 s each on 16 vCPUs (AMD EPYC, Intel Xeon)."]}